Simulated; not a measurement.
{"series": "Core levels after adsorption of the compounds MBr3 on hydroxylated α-Al₂O₃(0001), with 15.3 bridging OH per nm²", "what_changes": "the central atom M", "about": "These values are gathered from the members' own records, and the series may have further members that aren't given here. A pair of members is compared in the methods that have both. The methods disagree on it if two put it in opposite orders, each by more than any stated margin, and it's otherwise too close to tell if one is within that margin. Signs are counted likewise. A percentage is null where the mean size is within the margin. Agreement between methods doesn't show that they're right.", "quantities": [{"quantity": "shift of the named atom's line from the free molecule's, in eV", "methods_and_checks": ["Plane-wave PAW DFT in VASP 6.6.1, as the difference of total energies with and without a core hole, corrected on a surface for the hole's periodic images. Each functional takes the same structure, which r²SCAN+rVV10 in our DFT code relaxed, mostly from a learned potential's proposal. Each element's binding energies are tied to one measured line, so the functionals' agreement on their size shows little, and it's their changes between members that test them. The runs have a frozen core, and on our test molecules r²SCAN's 2p shifts of Al, Si, P and S were on average 6 to 7% larger than all-electron PySCF's, by up to 0.6 eV, and some metals' were off by as large a share or more. A small shift whose initial- and final-state parts nearly cancel can be off by a larger one. A member with unlike atoms of an element gives the sort that its note names. Unless the quantity names an element, that atom can be of another element from one member to the next, as the one that binds comes first. Outside metals each face has its own zero, its vacuum level, so a change of binding energy between faces includes that of their potentials, and spectra wouldn't show it as it stands. Members can differ in their site and coverage, and their own records have the known errors."], "members": [{"member": "BBr3", "note": "1s of B in BBr3, bonded to 3 Br, and to O of the surface; counted from free BBr3's B bonded to 3 Br; its sort is unchecked against measurements", "r²SCAN": -2.33, "HSE06": -2.44, "PBEsol": -2.32}, {"member": "AlBr3", "note": "2p3/2 of Al in AlBr3, bonded to 3 Br, and to 3 O of the surface; counted from free AlBr3's Al bonded to 3 Br; its sort is unchecked against measurements", "r²SCAN": -3.49, "HSE06": -3.56, "PBEsol": -3.55}, {"member": "GaBr3", "note": "2p3/2 of Ga in GaBr3, bonded to 3 Br, and to O of the surface; counted from free GaBr3's Ga bonded to 3 Br; its own record has a doubt; its sort is unchecked against measurements", "r²SCAN": -2.66, "HSE06": -2.69, "PBEsol": -2.65}], "agreement": {"margin": 0.1, "all methods": {"on_each_member's_sign": {"agree": 3, "disagree": 0}, "on_each_pair's_order": {"agree": 3, "disagree": 0}}, "HSE06 against r²SCAN": {"on_each_member's_sign": {"agree": 3, "disagree": 0}, "on_each_pair's_order": {"agree": 3, "disagree": 0}, "mean_difference": -0.07, "mean_absolute_difference_as_percent_of_the_mean_size": 2.5, "mean_absolute_difference_in_changes_between_members_as_percent_of_their_mean_size": 6.9}, "PBEsol against r²SCAN": {"on_each_member's_sign": {"agree": 3, "disagree": 0}, "on_each_pair's_order": {"agree": 3, "disagree": 0}, "mean_difference": -0.0133, "mean_absolute_difference_as_percent_of_the_mean_size": 0.9, "mean_absolute_difference_in_changes_between_members_as_percent_of_their_mean_size": 6.0}}}, {"quantity": "Br 3d5/2 binding energy from the clean face's vacuum level, in eV", "methods_and_checks": ["Plane-wave PAW DFT in VASP 6.6.1, as the difference of total energies with and without a core hole, corrected on a surface for the hole's periodic images. Each functional takes the same structure, which r²SCAN+rVV10 in our DFT code relaxed, mostly from a learned potential's proposal. Each element's binding energies are tied to one measured line, so the functionals' agreement on their size shows little, and it's their changes between members that test them. The runs have a frozen core, and on our test molecules r²SCAN's 2p shifts of Al, Si, P and S were on average 6 to 7% larger than all-electron PySCF's, by up to 0.6 eV, and some metals' were off by as large a share or more. A small shift whose initial- and final-state parts nearly cancel can be off by a larger one. A member with unlike atoms of an element gives the sort that its note names. Unless the quantity names an element, that atom can be of another element from one member to the next, as the one that binds comes first. Outside metals each face has its own zero, its vacuum level, so a change of binding energy between faces includes that of their potentials, and spectra wouldn't show it as it stands. Members can differ in their site and coverage, and their own records have the known errors."], "members": [{"member": "BBr3", "note": "3d5/2 of Br in BBr3, bonded to B; its sort is unchecked against measurements", "r²SCAN": 73.54, "HSE06": 73.51, "PBEsol": 73.6}, {"member": "AlBr3", "note": "3d5/2 of Br in AlBr3, bonded to Al; its sort is unchecked against measurements", "r²SCAN": 72.24, "HSE06": 72.19, "PBEsol": 72.33}, {"member": "GaBr3", "note": "3d5/2 of Br in GaBr3, bonded to Ga; its own record has a doubt; its sort is unchecked against measurements", "r²SCAN": 73.92, "HSE06": 73.9, "PBEsol": 73.96}], "agreement": {"margin": 0.1, "all methods": {"on_each_member's_sign": {"agree": 3, "disagree": 0}, "on_each_pair's_order": {"agree": 3, "disagree": 0}}, "HSE06 against r²SCAN": {"on_each_member's_sign": {"agree": 3, "disagree": 0}, "on_each_pair's_order": {"agree": 3, "disagree": 0}, "mean_difference": -0.0333, "mean_absolute_difference_as_percent_of_the_mean_size": 0.0, "mean_absolute_difference_in_changes_between_members_as_percent_of_their_mean_size": 1.8}, "PBEsol against r²SCAN": {"on_each_member's_sign": {"agree": 3, "disagree": 0}, "on_each_pair's_order": {"agree": 3, "disagree": 0}, "mean_difference": 0.0633, "mean_absolute_difference_as_percent_of_the_mean_size": 0.1, "mean_absolute_difference_in_changes_between_members_as_percent_of_their_mean_size": 3.0}}}, {"quantity": "shift from the substrate's own line, of a surface atom that the species has changed, in eV", "methods_and_checks": ["Plane-wave PAW DFT in VASP 6.6.1, as the difference of total energies with and without a core hole, corrected on a surface for the hole's periodic images. Each functional takes the same structure, which r²SCAN+rVV10 in our DFT code relaxed, mostly from a learned potential's proposal. Each element's binding energies are tied to one measured line, so the functionals' agreement on their size shows little, and it's their changes between members that test them. The runs have a frozen core, and on our test molecules r²SCAN's 2p shifts of Al, Si, P and S were on average 6 to 7% larger than all-electron PySCF's, by up to 0.6 eV, and some metals' were off by as large a share or more. A small shift whose initial- and final-state parts nearly cancel can be off by a larger one. A member with unlike atoms of an element gives the sort that its note names. Unless the quantity names an element, that atom can be of another element from one member to the next, as the one that binds comes first. Outside metals each face has its own zero, its vacuum level, so a change of binding energy between faces includes that of their potentials, and spectra wouldn't show it as it stands. Members can differ in their site and coverage, and their own records have the known errors."], "members": [{"member": "BBr3", "note": "1s of surface O bonded to H and Al, and to B of the species; its sort is unchecked against measurements", "r²SCAN": 2.66, "HSE06": 2.67, "PBEsol": 2.51}, {"member": "AlBr3", "note": "1s of surface O bonded to H and 2 Al, and to Al of the species; its sort is unchecked against measurements", "r²SCAN": 1.99, "HSE06": 1.99, "PBEsol": 1.84}, {"member": "GaBr3", "note": "1s of surface O bonded to H and Al, and to Ga of the species; its own record has a doubt; its sort is unchecked against measurements", "r²SCAN": 2.33, "HSE06": 2.34, "PBEsol": 2.17}], "agreement": {"margin": 0.1, "all methods": {"on_each_member's_sign": {"agree": 3, "disagree": 0}, "on_each_pair's_order": {"agree": 3, "disagree": 0}}, "HSE06 against r²SCAN": {"on_each_member's_sign": {"agree": 3, "disagree": 0}, "on_each_pair's_order": {"agree": 3, "disagree": 0}, "mean_difference": 0.00667, "mean_absolute_difference_as_percent_of_the_mean_size": 0.3, "mean_absolute_difference_in_changes_between_members_as_percent_of_their_mean_size": 1.5}, "PBEsol against r²SCAN": {"on_each_member's_sign": {"agree": 3, "disagree": 0}, "on_each_pair's_order": {"agree": 3, "disagree": 0}, "mean_difference": -0.153, "mean_absolute_difference_as_percent_of_the_mean_size": 6.6, "mean_absolute_difference_in_changes_between_members_as_percent_of_their_mean_size": 1.5}}}]}